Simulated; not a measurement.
{"formula": "MgCdTe2", "space_group": "P-4m2", "property": "surface energy and band edges", "of": {"face": "(1 0 0)", "terminations": ["MgTe, with CdTe at 2.29 Å beneath it as cut", "CdTe, with MgTe at 2.29 Å beneath it as cut"]}, "method": {"name": "r²SCAN+rVV10 on a slab, with HSE06 for the band edges that are marked so", "program": "dft", "known_error": "In our tests on ten faces, ionisation energies were on average 0.4 eV off in HSE06 and 0.8 in r²SCAN, and up to 1.1 and 1.7 too low (MgO), and seven faces' affinities 0.3 and 0.4 eV off on average, and up to 0.9 and 1.2; the surface energy is untested."}, "notes": ["The cut breaks 3.4 Cd–Te (2.83 Å) and 3.4 Mg–Te (2.78 Å) bonds per nm², for the two new faces together.", "The slab's two sides differ, so its energy and stress are their means, and any pair of numbers is in the order of the terminations.", "The slab is bare and stoichiometric. A learned potential (PET-OMat) chose its cut and starting positions, from which r²SCAN+rVV10 relaxed it, with its middle held. A reconstruction may have been missed.", "The remaining notes are on the crystal's structure and ground state.", "The gap in r²SCAN+rVV10 is typically 20 to 30% too narrow, by our tests.", "With spin–orbit coupling a gap in r²SCAN+rVV10 is usually too narrow, so it needn't be nearer the real one than the gap without."], "values": {"mean_surface_energy_J_per_m2": 0.42, "ionisation_energy_eV": [5.75, 5.94], "electron_affinity_eV": [3.73, 3.93], "ionisation_energy_hse06_eV": [5.98, 6.16], "electron_affinity_hse06_eV": [3.62, 3.8], "mean_tensile_surface_stress_averaged_over_directions_N_per_m": 0.2, "outer_atoms_move_out_from_slab_middle_A": [{"Mg": -0.52, "Te": 0.23}, {"Cd": -0.59, "Te": 0.2}]}, "structure": {"cell": {"a": 4.589, "c": 6.454}, "sites": [["Mg", "1a", 0, 0, 0], ["Cd", "1c", 0.5, 0.5, 0.5], ["Te", "2g", 0, 0.5, 0.2445]], "relaxed_in": "r²SCAN+rVV10", "starting_structure": "a calculated one from the Materials Project", "slab": {"atoms": 20, "thickness_A": 22.9, "surface_cell": {"a": 4.59, "b": 6.45, "gamma": 90.0}}}, "ground_state": {"method": "r²SCAN+rVV10", "program": "dft", "energy_above_hull_meV_per_atom": 3, "magnetic_order": "none"}, "notes_on_the_results": {"notes": ["The values leave out spin–orbit coupling, which takes the crystal's gap from 2.01 to 1.76 eV, and can move both band edges.", "Another cut of this face gives 0.51 J/m²."]}, "run_times": {"this_property": ["The learned potential PET-OMat, first guess at the structure, which DFT may not use (4 atoms): 9 s on 4 vCPUs (Intel Xeon).", "The learned potential PET-OMat, screening and relaxations of candidate slabs, 3 runs (at most 128 atoms): from 26 s (1 face) to 2.3 min (12 faces) on 16 vCPUs (AMD EPYC), summing to 3.2 min.", "r²SCAN+rVV10 single point, 4 runs (cell with vacuum): from 16 s (20 atoms, 20 k-points) to 42 s (40 atoms, 12 k-points) on 16 vCPUs, summing to 2.2 min.", "r²SCAN+rVV10 single point, 13 runs: from 10 s (4 atoms, 120 k-points) to 67 s (28 atoms, 12 k-points, cell with vacuum) on 4 vCPUs, summing to 6.6 min.", "r²SCAN+rVV10 relaxation in a fixed cell, 2 runs (cell with vacuum, 4 steps): 56 s (12 atoms, 12 k-points) and 74 s (16 atoms, 9 k-points) on 4 vCPUs.", "r²SCAN+rVV10 relaxation in a fixed cell, 5 runs (cell with vacuum): from 17 s (24 atoms, 9 k-points, 5 steps) to 94 s (40 atoms, 8 k-points, 7 steps) on 16 vCPUs (AMD EPYC), summing to 3.7 min.", "r²SCAN+rVV10 relaxation in a fixed cell (28 atoms, 6 k-points, cell with vacuum, 4 steps): 4 s on one H100 GPU.", "r²SCAN+rVV10 single point with band energies, 4 runs (cell with vacuum): from 21 s (20 atoms, 20 k-points, bands at 22 k-points) to 91 s (40 atoms, 10 k-points, bands at 18 k-points) on 16 vCPUs (AMD EPYC), summing to 3.6 min.", "r²SCAN+rVV10 single point with band energies (4 atoms, 64 k-points, bands at 1 k-point): 5 s on 4 vCPUs (AMD EPYC).", "HSE06 single point with band energies (4 atoms, 64 k-points, bands at 1 k-point): 10 s on 16 vCPUs (AMD EPYC).", "HSE06 single point, 4 runs (cell with vacuum): from 1.8 min (12 atoms, 6 k-points) to 19 min (28 atoms, 4 k-points) on 16 vCPUs (AMD EPYC), summing to 28 min.", "Together these used 12 vCPU-hours and 4 s of an H100.", "These runs were for 4 cuts of its faces together."]}}